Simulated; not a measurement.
{"formula": "V2O3(SeO3)2", "space_group": "P2_1/c", "property": "point defect", "of": {"defect": "N on O's site", "site": ["O", "4e", 0.0643, 0.537, 0.8412]}, "method": {"name": "HSE06 supercell at one k-point, with the atoms held where r²SCAN+rVV10 left them after a search in PBEsol, and corrected for its size", "program": "VASP 6.6.1, with our DFT code for the band gap and the permittivities, and pydefect 0.10.1 for the correction"}, "notes": ["Only the nearest neighbours are listed, so longer bonds may be left out.", "The remaining notes are on the crystal's structure and ground state.", "In our tests on thirteen oxides of pentavalent V, the gap in r²SCAN was from 13% narrower than the measured one to 30% wider, and more often wider."], "caution": "Some of these results are doubtful; see the notes after them.", "structure": {"cell": {"a": 7.046, "b": 7.008, "c": 13.91, "beta": 101.2}, "sites": [["V", "4e", 0.0385, 0.1688, 0.4253], ["V", "4e", 0.388, 0.1286, 0.6313], ["Se", "4e", 0.0435, 0.72, 0.3581], ["Se", "4e", 0.4016, 0.6787, 0.6266], ["O", "4e", 0.0643, 0.537, 0.8412], ["O", "4e", 0.0918, 0.6967, 0.4829], ["O", "4e", 0.1708, 0.1707, 0.8932], ["O", "4e", 0.1864, 0.0618, 0.5305], ["O", "4e", 0.2023, 0.7355, 0.1656], ["O", "4e", 0.2025, 0.1924, 0.1654], ["O", "4e", 0.4672, 0.0974, 0.766], ["O", "4e", 0.4717, 0.7281, 0.4073], ["O", "4e", 0.4924, 0.1029, 0.3867]], "relaxed_in": "r²SCAN+rVV10", "starting_structure": "a calculated one from the Materials Project"}, "values": {"host_band_gap_eV": 3.3, "stable_charges": [3, 2, 1, -1], "further_charges_may_be_stable": true, "transition_levels": [{"charges": "+3/+2", "above_valence_band_eV": 0.38, "below_conduction_band_eV": 2.92}, {"charges": "+2/+1", "above_valence_band_eV": 1.66, "below_conduction_band_eV": 1.64}, {"charges": "+1/-1", "above_valence_band_eV": 2.02, "below_conduction_band_eV": 1.28}]}, "ground_state": {"method": "r²SCAN+rVV10", "program": "our DFT code", "energy_above_hull_meV_per_atom": 0, "magnetic_order": "none"}, "notes_on_the_results": {"notes": ["Charges from +3 to −1 were calculated, in a supercell of 104 atoms whose images lie 9.9 Å apart. There, at one mean-value k-point, away from Γ, VASP relaxed 18 defect structures with PBEsol, and then, with r²SCAN+rVV10, the best at each charge that the defect held. A relaxation stops, often at its first step in the second functional, once it is predicted to gain under 4 meV more in the first or 8 meV in the second, and that gain is counted. One that runs out of steps may have up to 50 meV left. The size correction (after Kumagai and Oba) uses a static permittivity of 5 to 26 by axis. Of three sites it is on the one that is lowest at a charge of −1, by 0.17 and 0.30 eV in PBEsol. Its other charges were started only there, and on another site its levels may differ. Of the nine sites that O has, only three were calculated.", "VASP then ran HSE06 on five of the defect's structures and on the perfect cell, with the atoms held. Those are the states that were stable in r²SCAN or might become so, and the hybrid hasn't tested any other charge. The valence-band top is the perfect cell's highest level, moved by r²SCAN's step from its k-point to the true top, and the gap of 3.3 eV is HSE06's by our DFT code.", "As the Fermi level rises through the gap, the defect's charge goes from +3 to +2, then +1, then −1. (+3/+2) lies 0.38 eV above the valence-band top and 2.92 eV below the conduction-band bottom. (+2/+1) lies 1.66 eV above the valence-band top and 1.64 eV below the conduction-band bottom. (+1/−1) lies 2.02 eV above the valence-band top and 1.28 eV below the conduction-band bottom. It takes more than one electron at once, but there the charge 0 lies 0.06 eV higher, so near that a negative U isn't shown.", "Counting from the valence-band top, the study from r²SCAN+rVV10's energies, in the same gap, has (+3/+2) at 0.27 eV; (+2/+1) at 1.56 eV; (+1/−1) at 1.91 eV.", "At a charge of −1, it has 1 Se at 1.72 Å and 1 V at 1.81 Å, where O had 1 Se at 1.73 Å and 1 V at 1.89 Å. At a charge of +1, it has 1 O at 1.39 Å and 1 V at 1.94 Å, where O had 1 Se at 1.73 Å and 1 V at 1.89 Å (of which 1 Se is now 1.93 Å away), and lies 0.4 Å off the site, and one O atom has moved 1.2 Å towards the defect's site. At a charge of +2, with one unpaired electron and 84% of the atoms' spin on one N and one O, it has 1 O at 1.29 Å and 1 V at 1.96 Å, where O had 1 Se at 1.73 Å and 1 V at 1.89 Å (of which 1 Se is now 2.03 Å away), and lies 0.3 Å off the site, and one O atom has moved 1.3 Å towards the defect's site. At a charge of +3, it has 2 O at 1.45 Å and 1 V at 2.00 Å, where O had 1 Se at 1.73 Å and 1 V at 1.89 Å (of which 1 Se is now 2.97 Å away), and lies 1.3 Å off the site.", "At a charge of +3, HSE06 leaves a force of 1.3 eV/Å, net of any in the perfect cell, on an atom, so that state might gain up to some tenths of an eV by relaxing.", "In the study in r²SCAN, the last hole at a charge of +3 is bound hardly more deeply, if at all, than one that traps itself in the perfect crystal, which gains 0.55 eV with its self-interaction avoided. So it may belong or pass to the host, and that charge may not be stable. In such a compound of V, HSE06's gap may be too wide as well as too narrow, and the levels' depths err with it.", "The remaining notes are on the crystal's structure and ground state.", "Learned potentials relaxed some other structures of this formula and put them higher, and DFT didn't calculate them, so one may still be lower."], "on_the_method": {"known_error": "Only two deep acceptors' levels were checked, which were 0.06 and 0.13 eV deeper than measured."}}, "run_times": {"this_property": ["Our DFT code, r²SCAN single point, 2 runs (52 atoms): 10 s (18 k-points) and 24 s (72 k-points) on 16 vCPUs (AMD EPYC).", "Our DFT code, r²SCAN single point with band energies, 3 runs (52 atoms): from 13 s (18 k-points, bands at 5 k-points) to 37 s (18 k-points, bands at 66 k-points) on 16 vCPUs (AMD EPYC), summing to 64 s.", "Our DFT code, HSE06 single point (52 atoms, 18 k-points): 4.8 min on 32 vCPUs (AMD EPYC).", "Our DFT code, r²SCAN DFPT Γ-point phonons, permittivity and Born charges with their ground state (52 atoms, 24 k-points, further k-points of its own for the field's response): 5.8 min on 16 vCPUs (AMD EPYC).", "pydefect, finite-size charge corrections, 23 runs: 2 to 4 s each on 4 vCPUs (AMD EPYC), summing to 67 s.", "Its runs, timed or not, include those on the perfect crystal, and the semilocal search for the defect's structures."]}}